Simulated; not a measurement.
{"formula": "SrMgGa3", "space_group": "I-4m2", "property": "surface energy and work function", "of": {"face": "(1 0 1)", "terminations": ["half a plane of Sr, with Mg at 1.02 Å beneath it as cut", "half a plane of Sr, with Ga at 1.02 Å beneath it as cut"]}, "method": {"name": "r²SCAN on a slab", "program": "dft", "known_error": "In our r²SCAN tests, work functions were 0.2 eV too low on average and up to 0.7 (37 faces of 16 crystals), and five elements' mean surface energies within 21% of measurement; compounds' are untested."}, "notes": ["The surface stress is rough: in our test on one face of a metal, it went from 0.8 to 1.9 N/m with the mesh and the thickness.", "The cut leaves half of one plane on each side, and a face that ends in a whole plane can have very different values.", "The cut breaks 22.3 Sr–Ga (3.35 to 3.60 Å), 11.2 Mg–Ga (2.71 to 3.10 Å), 7.4 Sr–Mg (3.60 Å) and 3.7 Ga–Ga (2.71 Å) bonds per nm², for the two new faces together.", "The slab's two sides differ, so its energy and stress are their means, and any pair of numbers is in the order of the terminations.", "The slab is bare and stoichiometric. A learned potential (PET-OMat) chose its cut and starting positions, from which r²SCAN relaxed it, with its middle held. A reconstruction may have been missed, and no other thickness was tried."], "structure": {"cell": {"a": 4.38, "c": 11.451}, "sites": [["Sr", "2a", 0, 0, 0], ["Mg", "2c", 0, 0.5, 0.25], ["Ga", "2d", 0, 0.5, 0.75], ["Ga", "4e", 0, 0, 0.3892]], "relaxed_in": "r²SCAN", "starting_structure": "a calculated one from the Open Quantum Materials Database", "slab": {"atoms": 40, "thickness_A": 16.4, "surface_cell": {"a": 4.38, "b": 12.26, "gamma": 90.0}}}, "values": {"mean_surface_energy_J_per_m2": 0.94, "work_function_eV": [2.88, 3.09], "mean_tensile_surface_stress_averaged_over_directions_N_per_m": 1.0, "outer_atoms_move_out_from_slab_middle_A": [{"Sr": -0.17}, {"Sr": -0.13}]}, "ground_state": {"method": "r²SCAN", "program": "dft", "energy_above_hull_meV_per_atom": 0, "magnetic_order": "none"}, "notes_on_the_results": {"notes": ["Another cut of this face gives 0.95 J/m², as the mean of its two sides."]}, "run_times": {"this_property": ["The learned potential PET-OMat, first guess at the structure, which DFT may not use (5 atoms): 13 s on 4 vCPUs (AMD EPYC).", "The learned potential PET-OMat, screening and relaxations of candidate slabs, 3 runs (at most 112 atoms): from 24 s (1 face) to 2.8 min (12 faces) on 16 vCPUs (AMD EPYC), summing to 3.7 min.", "r²SCAN relaxation in a fixed cell, 5 runs (cell with vacuum): from 20 s (20 atoms, 81 k-points, 4 steps) to 2.1 min (40 atoms, 27 k-points, 6 steps) on 16 vCPUs, summing to 5.8 min.", "r²SCAN single point, 7 runs: from 37 s (10 atoms, 972 k-points) to 2.4 min (40 atoms, 65 k-points, cell with vacuum) on 16 vCPUs (Intel Xeon), summing to 9.2 min.", "r²SCAN single point, 3 runs (5 atoms): from 58 s (2,028 k-points) to 3.2 min (1,944 k-points) on 4 vCPUs (Intel Xeon), summing to 6.7 min.", "Together these used 5.5 vCPU-hours.", "These runs were for 5 cuts of its faces together."]}}